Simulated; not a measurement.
{"formula": "AgZn2GaSe4", "space_group": "I-42m", "property": "lattice thermal conductivity", "of": {"temperature_K": 300}, "method": {"name": "the phonons' Boltzmann equation with three-phonon, four-phonon and isotope scattering, and wave-like tunnelling between branches, on forces from r²SCAN", "program": "The DFT code, phono3py 4.13 and FourPhonon 1.3, with our own scripts for the force constants", "known_error": "In our test of r²SCAN near 300 K on 44 crystals that are bonded in three dimensions, it lay typically 13% above single crystals' measured values and 50% above polycrystals', and one in ten was off by a factor of 2."}, "notes": ["The crystal is taken as perfectly ordered, and any mixing of its elements on one kind of site, as in a solid solution, would usually lower the conductivity, and greatly if their masses differ widely.", "The conductivity is a mean over directions, for the perfect lattice as it is at 0 K, whether or not that survives to this temperature.", "The force constants were fitted to the forces in 140 randomly displaced supercells, with Born charges found by perturbation theory with r²SCAN.", "The strongest bonds set the cubic forces' share, which says little of a loosely held atom.", "The carriers' medians are weighted by the heat that each mode carries, and that of the free path needn't be the product of the other two. These medians follow whichever modes still carry the heat, so more scattering can raise them.", "Branches are counted from the lowest at each wavevector.", "The phonons' mesh has 1,210 wavevectors, and a listed mode's share of the heat is that of all its equivalent wavevectors together. The modes nearest Γ also stand for the longer waves that the mesh misses, so their shares, and those of the lowest frequencies, depend on the mesh. The four-phonon rates are sampled at random, so the lifetime and share of a mode that is scattered mostly that way can be far off.", "Tunnelling between branches is in the conductivity, and is left out of the shares of the heat and of the medians.", "The grains' walls are taken to scatter every phonon. The values by axis within one grain have the bulk crystal's tunnelling.", "Wavevectors q are in the reciprocal axes of the conventional cell.", "The remaining notes are on the crystal's structure and ground state.", "r²SCAN puts Cu's and Ag's filled d levels too high, so such a compound's gap is typically 0.6 to 1.1 eV too narrow, and can close."], "caution": "Some of these results are doubtful; see the notes after them.", "values": {"conductivity_W_per_m_K": 3.2, "conductivity_by_axis_W_per_m_K": {"a": 3.2, "b": 3.2, "c": 3.1}, "isotopically_pure_conductivity_W_per_m_K": 3.2, "conductivity_in_100_nm_grains_W_per_m_K": 1.8, "conductivity_by_axis_within_one_100_nm_grain_W_per_m_K": {"a": 1.9, "b": 1.9, "c": 1.7}, "frequency_below_which_heat_is_carried_in_100_nm_grains_cm-1": {"50%": 53, "90%": 109}, "percent_of_heat_by_the_lowest_three_branches_in_100_nm_grains": 47, "lattice_thermal_diffusivity_mm2_per_s": 1.9, "isochoric_heat_capacity_MJ_per_m3_K": 1.66, "heat_carriers": {"median_free_path_nm": 69, "median_speed_km_per_s": 2.0, "median_lifetime_ps": 36, "percent_of_heat_capacity_that_carries_half_the_heat": 0.48}, "frequency_below_which_heat_is_carried_cm-1": {"50%": 28, "90%": 92}, "percent_of_heat_by_frequency_cm-1": {"0 to 20": 27, "20 to 40": 38, "40 to 60": 9, "60 to 80": 11, "80 to 100": 7, "100 to 120": 4, "over 120": 4}, "percent_of_heat_by_branch": {"1": 31, "2": 21, "3": 17, "4": 5, "5": 5, "6": 3, "7 to 24": 19}, "modes_that_carry_the_most_heat": [{"branch": 3, "at": "q = (1/11, 0, 0)", "equivalent_wavevectors": 4, "frequency_cm-1": 20, "speed_km_per_s": 3.8, "lifetime_ps": 95, "percent_of_heat": 5.7}, {"branch": 1, "at": "q = (1/11, 0, 0)", "equivalent_wavevectors": 4, "frequency_cm-1": 12, "speed_km_per_s": 2.2, "lifetime_ps": 270, "percent_of_heat": 5.4}, {"branch": 2, "at": "q = (1/11, 0, 0)", "equivalent_wavevectors": 4, "frequency_cm-1": 12, "speed_km_per_s": 2.3, "lifetime_ps": 210, "percent_of_heat": 4.5}, {"branch": 3, "at": "q = (0, 0, 1/5)", "equivalent_wavevectors": 2, "frequency_cm-1": 23, "speed_km_per_s": 3.7, "lifetime_ps": 130, "percent_of_heat": 4.5}, {"branch": 1, "at": "q = (1/11, 0, 1/5)", "equivalent_wavevectors": 8, "frequency_cm-1": 13, "speed_km_per_s": 1.6, "lifetime_ps": 230, "percent_of_heat": 4.5}, {"branch": 3, "at": "q = (1/11, 0, 1/5)", "equivalent_wavevectors": 8, "frequency_cm-1": 32, "speed_km_per_s": 3.7, "lifetime_ps": 24, "percent_of_heat": 2.5}, {"branch": 1, "at": "q = (1/11, 1/11, 0)", "equivalent_wavevectors": 4, "frequency_cm-1": 12, "speed_km_per_s": 1.6, "lifetime_ps": 220, "percent_of_heat": 2.1}, {"branch": 1, "at": "q = (2/11, 1/11, 1/5)", "equivalent_wavevectors": 16, "frequency_cm-1": 24, "speed_km_per_s": 1.9, "lifetime_ps": 53, "percent_of_heat": 2.1}], "heat_capacity_weighted_anharmonic_linewidth_percent_of_frequency": 2.1, "cubic_forces_at_classical_thermal_displacements_percent_of_harmonic": 22, "four_phonon_percent_of_heat_carrying_phonons_scattering": 20, "tunnelling_percent_of_conductivity": 4}, "structure": {"cell": {"a": 5.823, "c": 11.212}, "sites": [["Ag", "2a", 0, 0, 0], ["Zn", "4d", 0, 0.5, 0.25], ["Ga", "2b", 0, 0, 0.5], ["Se", "8i", 0.2346, 0.2346, 0.3707]], "relaxed_in": "r²SCAN", "starting_structure": "a calculated one from the Materials Project"}, "ground_state": {"method": "r²SCAN", "program": "dft", "energy_above_hull_meV_per_atom": 9, "magnetic_order": "none"}, "notes_on_the_results": {"notes": ["The conductivity would be 27% higher without four-phonon scattering, and 1% lower in the relaxation-time approximation.", "Our own correction for the longest sound waves, which phono3py's mesh samples poorly, gives 15% of the conductivity.", "Tunnelling isn't calculated again for the mean values without four-phonon scattering, with one isotope of each element and in grains, but is held at 0.12 W/(m K).", "By the fitted force constants, the lowest optical mode at Γ is 46 cm⁻¹, moving the atoms mostly perpendicular to c, with 44% of its kinetic energy on Ag, 33% on Se and 23% on Zn; and the lowest mode of the waves that double the cell, at q = (1/2, 1/2, 0), is 38 cm⁻¹, moving the atoms mostly perpendicular to c, with 58% of its kinetic energy on Ag and 33% on Se. Under 40 cm⁻¹ the fit can be off by tens of cm⁻¹, and can hide a weak instability.", "A separate calculation of its harmonic spectrum, by frozen waves, found no imaginary mode at its own wavevectors.", "The remaining notes are on the crystal's structure and ground state.", "Learned potentials relaxed some other structures of this formula and put them higher, and DFT didn't calculate them, so one may still be lower."]}, "run_times": {"this_property": ["Drawing of randomly displaced supercells: 1 s on 4 vCPUs (AMD EPYC).", "r²SCAN single point, 80 runs: from 10 s (32 atoms, 12 k-points) to 22 s (40 atoms, 12 k-points) on 16 vCPUs (AMD EPYC), summing to 19 min.", "r²SCAN single point, 64 runs: from 16 s (24 atoms, 9 k-points) to 40 s (40 atoms, 6 k-points) on 4 vCPUs (AMD EPYC), summing to 30 min.", "r²SCAN DFPT permittivity and Born charges with their ground state (8 atoms, 147 k-points, 8×8×8 k-mesh for the density and further k-points of its own for the field's response): 54 s on 16 vCPUs (AMD EPYC).", "phono3py and FourPhonon, phonon Boltzmann transport with three-phonon scattering and randomly sampled four-phonon processes, after a fit of force constants to given forces (8 atoms, 1,210 three-phonon q-points): 2.5 min on 16 vCPUs (Intel Xeon).", "Together these used 8.1 vCPU-hours."]}}